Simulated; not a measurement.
{"formula": "SrAg2GeS4", "space_group": "I222", "property": "elastic stiffness", "method": {"name": "r²SCAN, from the stresses under strains of about 1% with the atoms relaxed, at 0 K", "program": "dft", "known_error": "In our tests of r²SCAN on semiconductors and insulators without moments, the bulk modulus was typically 6% from the measured one (167 crystals), and the shear modulus 4%, mostly too high (57)."}, "notes": ["The constants are the independent ones, in Voigt's notation, with x along a and y in the plane of a and b.", "The first three moduli are a polycrystal's, as Hill's means of Reuss's and Voigt's bounds, and they give the sound speeds and the Debye temperature. The hydrostatic bulk modulus is a single crystal's, in the limit of zero pressure. The minimum conductivity is Cahill's estimate of what vibrations alone would carry in the same solid fully disordered, at high temperature, and isn't the crystal's.", "An elastically stable crystal can still have unstable vibrations.", "The remaining notes are on the crystal's structure and ground state.", "r²SCAN puts Cu's and Ag's filled d levels too high, so such a compound's gap is typically 0.6 to 1.1 eV too narrow, and can close."], "structure": {"cell": {"a": 6.799, "b": 6.93, "c": 7.682}, "sites": [["Ag", "4i", 0, 0, 0.3013], ["Sr", "2b", 0.5, 0, 0], ["Ge", "2d", 0, 0.5, 0], ["S", "8k", 0.189, 0.3126, 0.8355]], "relaxed_in": "r²SCAN", "starting_structure": "a calculated one, made by putting other elements into a structure from the Materials Project or the Crystallography Open Database and relaxing it with the learned potential PET-OMat"}, "values": {"bulk_modulus_GPa": 47.8, "shear_modulus_GPa": 18.3, "young_modulus_GPa": 48.7, "poisson_ratio": 0.33, "elastically_stable": true, "elastic_constants_GPa": {"C11": 109, "C12": 45.8, "C13": 37.9, "C22": 57.4, "C23": 32.2, "C33": 58.2, "C44": 19.1, "C55": 19.9, "C66": 19.2}, "density_g_per_cm3": 4.63, "hydrostatic_bulk_modulus_GPa": 44.9, "bulk_modulus_bounds_GPa": [44.9, 50.7], "shear_modulus_bounds_GPa": [17.7, 18.9], "universal_anisotropy_index": 0.48, "bulk_over_shear_modulus": 2.61, "young_moduli_along_x_y_z_GPa": [69.0, 32.3, 38.1], "linear_compressibilities_along_x_y_z_per_TPa": [0.99, 10.7, 10.6], "longitudinal_sound_speed_km_per_s": 3.95, "transverse_sound_speed_km_per_s": 1.99, "mean_sound_speed_km_per_s": 2.23, "debye_temperature_K": 235, "minimum_lattice_thermal_conductivity_W_per_m_K": 0.55}, "measured": ["Measured on Ag2SrGeS4 (tetragonal, I-42m): density 4.688 g/cm³ (calculated from X-ray cell)."], "ground_state": {"method": "r²SCAN", "program": "dft", "energy_above_hull_meV_per_atom": 0, "magnetic_order": "none"}, "run_times": {"this_property": ["r²SCAN relaxation in a fixed cell for the elastic constants, 7 runs (8 atoms, 288 k-points): from 11 s (1 step) to 36 s (5 steps) on 16 vCPUs (AMD EPYC), summing to 3.1 min."]}}